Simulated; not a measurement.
{"formula": "Cs2Pd3US6", "space_group": "Fmmm", "property": "magnetic ordering temperature, exchange couplings and magnons", "method": {"name": "r²SCAN+rVV10 fit to collinear orders' energies, with a classical Monte Carlo", "program": "The DFT code and UppASD 6.0.2", "known_error": "Our tests had too few crystals with such spins to give its error."}, "notes": ["These values belong to the calculated collinear order, which may well not be the real one, and another order would have others.", "The couplings are from the energies of collinear orders, with the relaxed crystal held. 11 runs were made, in cells of up to 48 atoms. The k-meshes have 18 to 32 points.", "The Curie–Weiss temperature is much rougher than an ordering temperature, and can have the wrong sign where couplings compete.", "With the same couplings, quantum spins S would have mean-field and Curie–Weiss temperatures (S + 1)/S times as large as these classical ones.", "The remaining notes are on the crystal's structure and ground state.", "A partly filled 5f shell has several states in r²SCAN, and a calculation can end in one that is up to 0.1 eV per atom above the lowest, with another gap and another ranking of the magnetic orders.", "The ground state's moments on uranium are the spins alone, without the orbital moments that spin–orbit coupling brings. The real moments on uranium, and their order, may be quite different, or they may vanish.", "r²SCAN puts the filled 5f levels of uranium too high and the empty ones too low, so the real gap may be much wider than r²SCAN's.", "The ground state's two gaps alone don't show whether spin–orbit coupling has inverted the bands.", "r²SCAN+rVV10 can choose the wrong magnetic order, or give one to a crystal that really has none."], "caution": "Some of these results are doubtful; see the notes after them.", "values": {"curie_temperature_K": null}, "structure": {"cell": {"a": 9.768, "b": 15.107, "c": 16.97}, "sites": [["Cs", "8f", 0.25, 0.25, 0.25], ["Cs", "8h", 0, 0.2037, 0], ["Pd", "8g", 0.3249, 0, 0], ["Pd", "16n", 0.162, 0, 0.1581], ["U", "8i", 0, 0, 0.3326], ["S", "16m", 0, 0.1051, 0.2006], ["S", "32p", 0.1914, 0.1068, 0.3997]], "relaxed_in": "r²SCAN+rVV10", "starting_structure": "a measured one from the Crystallography Open Database"}, "ground_state": {"method": "r²SCAN+rVV10", "program": "dft", "energy_above_hull_meV_per_atom": 0, "magnetic_order": "ferromagnetic", "kind_of_order_is_decided_in_this_method": false}, "notes_on_the_results": {"notes": ["The fit is too poor for any of the figures below to be given as a value. Such a misfit comes from couplings of more than two spins, from orbitals that are filled differently in different orders, or from longer couplings than could be fitted.", "They are fitted to E = −Σ J e·e over pairs of unit vectors, so a positive J favours parallel spins. There are 4 couplings, out to 9.0 Å, which take in those of longer bonds. Of the couplings, 3 are too small to tell from none, and taken as none. The fit misses the energies by 21 meV per spin, where those energies span 77 meV per spin. The spins are U 2.0 μB, by the orders' net moments. Spin–orbit coupling is left out, and the functional describes the f moments of U badly, so what follows may be far from the truth.", "The chief couplings in meV, each with the first atom's number of such neighbours: U–U +11.2 (2 at 5.63 Å).", "All of one atom's couplings add up to: U +22.5 meV.", "In the model this order is stable against every small turn, so no spiral, canting or other order lies lower.", "In a classical Monte Carlo (UppASD) it orders at 2.4 K, against 87 K in mean field. Its couplings of over a twentieth of the strongest join the spins only into chains. The Monte Carlo's figure then rests on what little holds the order together, and on the shape of the sample that was simulated, so it isn't given as a value. Whether and where the real crystal orders would also depend on quantum fluctuations and on the anisotropy, which is left out. The Curie–Weiss temperature is +87 K.", "Magnons, by UppASD's linear spin-wave theory without anisotropy: their band is 45 meV wide, and some spins twist almost freely, at least in one direction, so no stiffness is given for the long waves.", "The remaining notes are on the crystal's structure and ground state.", "The magnetic order is undecided, since the lowest states are too close to rank with confidence.", "The gap depends on the order: in r²SCAN+rVV10 and on the same k-points, another state, with opposed spins and no net moment, has a gap that is 0.21 eV wider."]}, "run_times": {"this_property": ["r²SCAN+rVV10 single point, 11 runs (spin-polarised): from 80 s (24 atoms, 32 k-points) to 6.8 min (48 atoms, 18 k-points) on 16 vCPUs (AMD EPYC), summing to 45 min.", "UppASD, classical Heisenberg Monte Carlo temperature scan with the model's ground state and spin waves (2 spins and 2 couplings per cell, supercells of some thousands of spins): 34 s on 16 vCPUs (AMD EPYC).", "Together these used 12 vCPU-hours."]}}